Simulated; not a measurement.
{"formula": "Na3Tm2SbTe6", "space_group": "C2/m", "property": "relaxed structure and formation energy", "method": {"name": "r²SCAN+rVV10", "program": "our DFT code"}, "notes": ["A learned potential took the relaxation's first steps, and DFT finished it. No distortion of lower symmetry was looked for, except any that an order of spins or orbitals brings, so the crystal may be unstable against one.", "The values with spin–orbit coupling rest on a further run, with no atom moved. All the others leave it out. In our tests on six compounds, our DFT code and VASP differed by 0.01 eV per atom on average in the coupling's effect on the formation energy.", "The hull is built from a list of measured and predicted phases of these elements, in the same method. Most of those were relaxed by a learned potential and then loosely by DFT, which in a few left the potential's cell as it was.", "A label such as Na1 counts that element's sites, in the structure's order.", "The formation energy is relative to bcc Na, hcp Tm (taken without spin, though weak 5d moments would lower that metal by about 25 meV per atom in r²SCAN with 4f frozen), rhombohedral Sb and trigonal Te.", "Our list of phases has no other structure of this formula, so none was compared.", "Tm is calculated as trivalent, with its 4f electrons held in the core, so their moment and levels are left out. Its PAW file is pslibrary's, regenerated with an added f projector that was set by agreement with VASP.", "Holding 4f in the core leaves false steps in formation energy from one lanthanide to the next. The energy above the hull mostly cancels these steps. A frozen 4f shell overstates the lanthanides' contraction. In our r²SCAN tests against measured cells, insulators' volumes were typically 2% too large with Pr or Nd and 1 to 2% too small with Dy to Tm, against 0.5% too large with Y, La or Lu. Tm's empty 4f level may really lie below the conduction band, and narrow the gap.", "The gap in r²SCAN+rVV10 is usually too narrow, unless a real 4f level lies inside it.", "With spin–orbit coupling a gap in r²SCAN+rVV10 is usually too narrow, so it needn't be nearer the real one than the gap without.", "Its values with spin–orbit coupling are our DFT code's without it, plus the changes that VASP finds in r²SCAN, since our DFT code can't add it with our PAW files that hold 4f electrons in the core."], "structure": {"cell": {"a": 7.567, "b": 13.105, "c": 7.825, "beta": 108.79}, "sites": [["Na", "2a", 0, 0, 0], ["Na", "4g", 0, 0.3373, 0], ["Tm", "4h", 0, 0.1672, 0.5], ["Sb", "2d", 0, 0.5, 0.5], ["Te", "4i", 0.2417, 0, 0.7304], ["Te", "8j", 0.2448, 0.3327, 0.7322]], "relaxed_in": "r²SCAN+rVV10", "before_relaxation": {"source": "a calculated one from the Alexandria database", "space_group": "C2/m", "cell": {"a": 7.643, "b": 13.24, "c": 7.971, "beta": 108.65}, "sites": [["Na", "2a", 0, 0, 0], ["Na", "4g", 0, 0.3377, 0], ["Tm", "4h", 0, 0.1672, 0.5], ["Sb", "2d", 0, 0.5, 0.5], ["Te", "4i", 0.2407, 0, 0.727], ["Te", "8j", 0.2438, 0.3327, 0.729]]}}, "values": {"formation_energy_eV_per_atom": -1.203, "energy_above_hull_meV_per_atom": 3, "band_gap_eV": 2.04, "gap_is_direct": false, "least_direct_gap_eV": 2.13, "density_g_per_cm3": 5.85, "volume_Å3_per_atom": 30.61, "magnetic_order_without_4f_moments": "none", "formation_energy_with_spin_orbit_eV_per_atom": -1.189, "band_gap_with_spin_orbit_eV": 1.91, "least_direct_gap_with_spin_orbit_eV": 1.95, "dimensions_of_bonding": 3, "is_polar": false, "nearest_neighbours_Å": {"Tm–Te": 3.04, "Sb–Te": 3.06, "Na–Te": 3.19}, "neighbours": {"Na1": "6 Te at 3.21 Å [NaTe₆ octahedron, angles 85 to 95°]", "Na2": "6 Te (2 at 3.19, 2 at 3.21 and 2 at 3.24 Å) [NaTe₆ octahedron, angles 85 to 96°]", "Tm": "6 Te (4 at 3.04 and 2 at 3.05 Å) [TmTe₆ octahedron]", "Sb": "6 Te at 3.06 Å [SbTe₆ octahedron]", "Te1": "2 Tm at 3.04 Å, 1 Sb at 3.06 Å and 3 Na (2 at 3.19 and 1 at 3.21 Å)", "Te2": "2 Tm at 3.04 and 3.05 Å, 1 Sb at 3.06 Å and 3 Na (2 at 3.21 and 1 at 3.24 Å)"}, "lowest_mixture_of_other_formulas": [{"formula": "NaTmTe2", "space_group": "R-3m", "share_of_atoms": 0.667, "formation_energy_eV_per_atom": -1.544, "structure_is_by_analogy": true}, {"formula": "NaSbTe2", "space_group": "R-3m", "share_of_atoms": 0.333, "formation_energy_eV_per_atom": -0.532, "structure_is_from": "the Materials Project"}], "energy_above_that_mixture_meV_per_atom": 3}, "notes_on_the_results": {"notes": ["Through its 6 Te, each Na shares edges with 6 Na, 4 Tm and 2 Sb, and corners with 4 Tm and 2 Sb. Through its 6 Te, Tm shares edges with 6 Na, 3 Tm and 3 Sb, and corners with 6 Na. Through its 6 Te, Sb shares edges with 6 Na and 6 Tm, and corners with 6 Na.", "No moments survive from a start with parallel spins.", "The band gap is indirect, from a point near k = (0.19, 0.24, 0.15) to a point near k = (0.45, 0.63, −0.47). The least direct gap lies at a point near k = (0.23, 0, 0.33). Here k is in the reciprocal axes of the conventional cell.", "In VASP's r²SCAN, the gap with spin–orbit coupling is 1.93 eV, against 2.06 eV without it. Its band edges weren't searched for again with spin–orbit coupling, so its gap with that may be too wide."], "on_the_method": {"known_error": "On compounds with a large volume per atom in our tests, it missed measured formation enthalpies by 0.06 eV per atom and volumes by 1.7% on average. Its competing phases and elements may have used any of our builds. Put on one zero, their energies agreed within 0.13 meV per atom in nine of ten, but about one magnetic run in fifty ended in another state."}}, "run_times": {"relaxation_and_ground_state": ["The learned potential PET-OMat, first guess at the structure, which DFT may not use (12 atoms): 6 s on 4 vCPUs (Intel Xeon).", "Our DFT code, r²SCAN+rVV10 single point (12 atoms, 3×3×3 k-mesh, spin-polarised): 10 s on 4 vCPUs (AMD EPYC).", "Our DFT code, r²SCAN+rVV10 single point (12 atoms, 96 k-points): 10 s on 16 vCPUs (Intel Xeon).", "Our DFT code, r²SCAN+rVV10 relaxation (12 atoms, 3×3×3 k-mesh, 5 steps): 11 s on 16 vCPUs (Intel Xeon).", "Our DFT code, r²SCAN+rVV10 single point with band energies, 3 runs (12 atoms, 3×3×3 k-mesh): from 14 s to 15 s (both of those: bands at 73 k-points) on 16 vCPUs (Intel Xeon), summing to 43 s."]}}